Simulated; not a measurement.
{"formula": "Rb2KNiF6", "space_group": "I4/mmm", "property": "lattice thermal conductivity", "of": {"temperature_K": 300}, "method": {"name": "harmonic phonons by finite displacements in r²SCAN+U", "program": "Our DFT code for the forces and phonopy 4.13 for the interpolation, with our own scripts for the force constants and sums", "known_error": "In our tests of r²SCAN, 11 of 136 crystals with a measured structure had an imaginary mode, and in 7 crystals whose lowest mode was at 20i to 73i cm⁻¹, VASP's lay within 9 cm⁻¹ of it."}, "notes": ["Wavevectors q are in the reciprocal axes of the conventional cell.", "The remaining notes are on the crystal's structure and ground state.", "In our tests on five chlorides and bromides, the gap in r²SCAN with a U was up to 1.5 eV too narrow. We have tested no fluoride, whose gap may be several eV too narrow.", "r²SCAN+U can choose the wrong magnetic order, or give one to a crystal that really has none.", "With a U, an order of the d orbitals can distort a crystal far more than it really does."], "caution": "Some of these results are doubtful; see the notes after them.", "values": {"conductivity_W_per_m_K": null}, "structure": {"cell": {"a": 6.234, "c": 8.538}, "sites": [["Rb", "4d", 0, 0.5, 0.25], ["K", "2a", 0, 0, 0], ["Ni", "2b", 0, 0, 0.5], ["F", "4e", 0, 0, 0.2912], ["F", "8h", 0.2823, 0.2823, 0]], "relaxed_in": "r²SCAN+U (U = 2.4 eV on Ni)", "starting_structure": "a calculated one from the Materials Project"}, "ground_state": {"method": "r²SCAN+U", "program": "our DFT code", "energy_above_hull_meV_per_atom": 0, "magnetic_order": "ferromagnetic", "kind_of_order_is_decided_in_this_method": false}, "notes_on_the_results": {"notes": ["No conductivity was calculated, since the Boltzmann equation needs every phonon to be real.", "There are imaginary modes at 2 of the 4 wavevectors that were calculated. The lowest calculated mode is 29i cm⁻¹ at q = (1/2, 0, 1/2). It has 49% of its kinetic energy on F and 43% on Rb, and moves the atoms mostly perpendicular to c. F moves furthest. So the crystal would distort at 0 K, unless zero-point motion prevents it. Heat can make such a structure stable, which harmonic phonons can't show.", "Its d or f orbitals are ordered, and how its modes split depends on which of their states the search found.", "The remaining notes are on the crystal's structure and ground state.", "The crystal's relaxation began in space group Fm-3m with 10 atoms in the primitive cell, and didn't keep that symmetry.", "The magnetic order is undecided, since the lowest states are too close to rank with confidence."]}, "run_times": {"this_property": ["Our DFT code, r²SCAN+U single point (10 atoms, 128 k-points, spin-polarised): 19 s on 4 vCPUs (AMD EPYC).", "Our DFT code, r²SCAN+U single point, 30 runs (spin-polarised): from 16 s (10 atoms, 128 k-points) to 50 s (20 atoms, 64 k-points) on 16 vCPUs (AMD EPYC), summing to 16 min.", "Our DFT code, PBEsol+U single point, 5 runs (10 atoms, spin-polarised): from 6 s (3×3×3 k-mesh, light settings) to 12 s (6×6×6 k-mesh) on 4 vCPUs (AMD EPYC), summing to 40 s.", "Our DFT code, PBEsol+U search for the lowest filling of the orbitals, 2 runs (10 atoms, 16 k-points, spin-polarised, light settings): 4 to 13 s each on 4 vCPUs (AMD EPYC).", "Our DFT code, PBEsol+U relaxation (10 atoms, 75 k-points, spin-polarised, 6 steps): 14 s on 4 vCPUs (AMD EPYC).", "Our DFT code, PBEsol+U single point with band energies, 3 runs (10 atoms, 6×6×6 k-mesh, spin-polarised): from 13 s (bands at 23 k-points) to 17 s (bands at 59 k-points) on 4 vCPUs (AMD EPYC), summing to 43 s.", "Our DFT code, PBEsol+U DFPT permittivity and Born charges with their ground state (10 atoms, 5×5×5 k-mesh, further k-points of its own for the field's response, spin-polarised): 20 s on 16 vCPUs (AMD EPYC).", "phonopy, phonon spectrum and thermal properties from given force constants (10 atoms): 3 s on 4 vCPUs (AMD EPYC).", "phonopy, phonon density of states from given force constants (10 atoms): 2 s on 4 vCPUs (AMD EPYC).", "Together these used 4.4 vCPU-hours."]}}